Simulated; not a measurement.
{"formula": "VB4O7", "space_group": "Cmcm", "property": "band gap and magnetic moments under pressure", "method": {"name": "r²SCAN+U (U = 1 eV on V), from cells of slightly less and more volume with the shape and atoms relaxed, at 0 K", "program": "dft", "known_error": "In our tests of r²SCAN on nine mostly stiff crystals without moments, the gap's dE/d ln V was on average 1.0 eV from the measured one and its dE/dP 7 meV per GPa, though a soft crystal's error per GPa can be many times that, and those tests say nothing of a magnet's slopes."}, "notes": ["The remaining notes are on the crystal's structure and ground state.", "In our tests on oxides, the gap in r²SCAN with a U missed measured ones by 0.5 eV on average, and was about as often too wide as too narrow.", "r²SCAN+U can choose the wrong magnetic order, or give one to a crystal that really has none."], "caution": "Some of these results are doubtful; see the notes after them.", "values": {"gap_slope_with_pressure_meV_per_GPa": -1.6, "gap_slope_with_log_volume_eV": 0.33, "least_direct_gap_slope_with_log_volume_eV": 0.51, "log_moment_slope_with_log_volume": 0.02, "hydrostatic_bulk_modulus_GPa": 214}, "structure": {"cell": {"a": 10.969, "b": 6.434, "c": 5.266}, "sites": [["V", "4c", 0, 0.2393, 0.25], ["B", "8e", 0.2056, 0, 0], ["B", "8g", 0.1174, 0.6906, 0.25], ["O", "4c", 0, 0.5801, 0.25], ["O", "8g", 0.2193, 0.5249, 0.25], ["O", "16h", 0.131, 0.1824, 0.5269]], "relaxed_in": "r²SCAN+U (U = 1 eV on V)", "starting_structure": "a calculated one from the Alexandria database"}, "ground_state": {"method": "r²SCAN+U", "program": "dft", "energy_above_hull_meV_per_atom": 45, "band_gap_eV": 2.53, "magnetic_order": "antiferromagnetic"}, "notes_on_the_results": {"notes": ["With 2% less and more volume (steps of 0.02 in ln V), and the shape and atoms relaxed, in the same magnetic order, the pressure changes by +4.45 and −4.12 GPa, which is a bulk modulus of 214 GPa. Each 1% of volume changes a by 0.21%, b by 0.51% and c by 0.28%.", "The r²SCAN+U gap changes by −5 meV when squeezed and by +8 meV when stretched, so dE/d ln V is 0.33 eV and dE/dP is −1.6 meV per GPa.", "The least direct gap changes by −11 meV when squeezed and by +10 meV when stretched, so its dE/d ln V is 0.51 eV and its dE/dP is −2.4 meV per GPa.", "The integral of the spin density's size, which is 0.25 μB per atom, changes by −0.03% when squeezed and by +0.04% when stretched, so d ln m/d ln V is 0.02.", "A slope of under 1 eV in the volume is within the method's error, so even its sign is unsure."]}, "run_times": {"this_property": ["r²SCAN+U relaxation in a fixed cell, 7 runs (48 atoms, 108 k-points, spin-polarised): from 46 s (2 steps) to 87 s (6 steps) on 16 vCPUs (AMD EPYC), summing to 8.0 min.", "r²SCAN+U single point with band energies, 3 runs (48 atoms, 108 k-points, bands at 29 k-points, spin-polarised): 38 to 44 s each on 16 vCPUs (AMD EPYC), summing to 2.0 min.", "Together these used 2.7 vCPU-hours."]}}